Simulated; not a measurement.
{"formula": "(NH4)2SO4", "space_group": "Pna2_1", "property": "electric field gradients and quadrupole couplings", "method": {"name": "r²SCAN+rVV10", "program": "dft", "known_error": "In our tests on 74 crystals, 83 quadrupole couplings of various elements lay typically 10% from the measured ones, and within 25% four times in five, though small ones can be far off."}, "notes": ["The gradients are for atoms at rest. Vzz is the tensor's principal value of largest size. A coupling is the size of eQVzz/h, for the isotope's tabulated quadrupole moment Q (Stone, IAEA, INDC(NDS)-0833, 2021). A site's number counts its element's sites in the structure's order.", "Our tests had no ²H, and no ¹⁴N in a molecule. Where water or a CH₃, NH₃ or NH₄ group turns, a measured coupling is an average, and can be far smaller.", "The remaining notes are on the crystal's structure and ground state.", "In a crystal of molecules, the gap in r²SCAN+rVV10 was typically 35 to 45% narrower than by G₀W₀ in our tests."], "caution": "Some of these results are doubtful; see the notes after them.", "values": {"sites": {"N1": {"Vzz_1e21_V_per_m2": 0.63, "asymmetry": 0.34, "Vzz_axis": "towards a neighbouring H", "isotope": "14N", "quadrupole_coupling_size_MHz": 0.313, "highest_NQR_line_MHz": 0.261}, "N2": {"Vzz_1e21_V_per_m2": -0.4, "asymmetry": 0.92, "Vzz_axis": "towards a neighbouring H", "isotope": "14N", "quadrupole_coupling_size_MHz": 0.198, "highest_NQR_line_MHz": 0.195}, "H1": {"Vzz_1e21_V_per_m2": 3.24, "asymmetry": 0.02, "isotope": "2H", "quadrupole_coupling_size_MHz": 0.224, "highest_NQR_line_MHz": 0.169}, "H2": {"Vzz_1e21_V_per_m2": 2.7, "asymmetry": 0.01, "isotope": "2H", "quadrupole_coupling_size_MHz": 0.187, "highest_NQR_line_MHz": 0.14}, "H3": {"Vzz_1e21_V_per_m2": 2.71, "asymmetry": 0.04, "isotope": "2H", "quadrupole_coupling_size_MHz": 0.187, "highest_NQR_line_MHz": 0.142}, "H4": {"Vzz_1e21_V_per_m2": 2.85, "asymmetry": 0.01, "isotope": "2H", "quadrupole_coupling_size_MHz": 0.197, "highest_NQR_line_MHz": 0.148}, "H5": {"Vzz_1e21_V_per_m2": 2.62, "asymmetry": 0.02, "isotope": "2H", "quadrupole_coupling_size_MHz": 0.181, "highest_NQR_line_MHz": 0.137}, "H6": {"Vzz_1e21_V_per_m2": 2.69, "asymmetry": 0.01, "isotope": "2H", "quadrupole_coupling_size_MHz": 0.186, "highest_NQR_line_MHz": 0.14}, "H7": {"Vzz_1e21_V_per_m2": 2.59, "asymmetry": 0.01, "isotope": "2H", "quadrupole_coupling_size_MHz": 0.179, "highest_NQR_line_MHz": 0.135}, "H8": {"Vzz_1e21_V_per_m2": 2.95, "asymmetry": 0.03, "isotope": "2H", "quadrupole_coupling_size_MHz": 0.204, "highest_NQR_line_MHz": 0.154}, "S": {"Vzz_1e21_V_per_m2": -0.87, "asymmetry": 0.6, "isotope": "33S", "quadrupole_coupling_size_MHz": 1.46, "highest_NQR_line_MHz": 0.775}, "O1": {"Vzz_1e21_V_per_m2": 13.0, "asymmetry": 0.06, "isotope": "17O", "quadrupole_coupling_size_MHz": 8.02, "highest_NQR_line_MHz": 2.4}, "O2": {"Vzz_1e21_V_per_m2": 12.9, "asymmetry": 0.02, "isotope": "17O", "quadrupole_coupling_size_MHz": 8.01, "highest_NQR_line_MHz": 2.4}, "O3": {"Vzz_1e21_V_per_m2": 13.2, "asymmetry": 0.03, "isotope": "17O", "quadrupole_coupling_size_MHz": 8.15, "highest_NQR_line_MHz": 2.45}, "O4": {"Vzz_1e21_V_per_m2": 13.3, "asymmetry": 0.02, "isotope": "17O", "quadrupole_coupling_size_MHz": 8.22, "highest_NQR_line_MHz": 2.47}}}, "structure": {"cell": {"a": 7.87, "b": 10.392, "c": 5.876}, "sites": [["N", "4a", 0.0172, 0.1978, 0], ["N", "4a", 0.176, 0.3922, 0.4806], ["H", "4a", 0.0178, 0.2959, 0.0017], ["H", "4a", 0.0418, 0.1631, 0.1616], ["H", "4a", 0.0565, 0.3598, 0.4354], ["H", "4a", 0.1007, 0.8366, 0.4547], ["H", "4a", 0.1089, 0.1646, 0.8883], ["H", "4a", 0.1828, 0.4067, 0.6543], ["H", "4a", 0.1965, 0.4782, 0.3956], ["H", "4a", 0.2347, 0.8258, 0.9309], ["S", "4a", 0.242, 0.0746, 0.4866], ["O", "4a", 0.0582, 0.0895, 0.4466], ["O", "4a", 0.1615, 0.6547, 0.822], ["O", "4a", 0.2138, 0.6166, 0.2219], ["O", "4a", 0.2063, 0.4372, 0.9585]], "relaxed_in": "r²SCAN+rVV10", "starting_structure": "a measured one from the Crystallography Open Database"}, "ground_state": {"method": "r²SCAN+rVV10", "program": "dft", "energy_above_hull_meV_per_atom": 0, "magnetic_order": "none"}, "notes_on_the_results": {"notes": ["By Löwdin's projections, N1's p orbital along the axis of Vzz holds 1.40 electrons, and the two across it 1.42 each on average; N2's p orbital along the axis of Vzz holds 1.43 electrons, and the two across it 1.41 each on average. These counts move charge from anions to cations, so they compare only between sites with like neighbours, and to about 0.03 electron. In our tests an imbalance of under 0.2 electron followed the gradient poorly.", "Where the asymmetry is near 1, Vzz's sign and axis say little."]}, "run_times": {"this_property": ["r²SCAN+rVV10 single point with electric field gradients (60 atoms, 90 k-points): 20 s on 16 vCPUs (AMD EPYC).", "r²SCAN+rVV10 single point (60 atoms, 90 k-points): 27 s on 16 vCPUs (AMD EPYC).", "Together these used 13 vCPU-minutes."]}}